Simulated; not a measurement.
{"formula": "ScIr2", "space_group": "Fd-3m", "property": "relaxed structure and ground state", "method": {"name": "revPBE", "program": "dft", "in_general": "The crystal is relaxed with density functional theory in a plane-wave PAW code, using revPBE, a GGA functional, with spin. DFT starts from a learned potential's guess (PET-MAD or PET-OMat) where that lies near the starting structure, and from the starting structure too where the guess goes far. A few collinear magnetic orders are tried wherever a moment survives, and the relaxation keeps the starting symmetry unless such an order lowers it. All this is at 0 K, for perfectly ordered crystals, without zero-point energy, spin–orbit coupling, a Hubbard U or long-range dispersion forces."}, "structure": {"origin_choice": 2, "cell": {"a": 7.432}, "sites": [["Sc", "8a", 0.125, 0.125, 0.125], ["Ir", "16d", 0.5, 0.5, 0.5]], "relaxed_in": "revPBE", "starting_structure": "a measured one from the Crystallography Open Database", "before_relaxation": {"space_group": "Fd-3m", "origin_choice": 2, "cell": {"a": 7.348}, "sites": [["Sc", "8a", 0.125, 0.125, 0.125], ["Ir", "16d", 0.5, 0.5, 0.5]]}}, "values": {"volume_Å3_per_atom": 17.1, "density_g_per_cm3": 13.9, "formation_energy_eV_per_atom": -0.742, "band_gap_eV": 0.0, "magnetic_order": "none"}, "measured": ["Measured at an unlisted temperature: a = 7.348 Å (Compton and Matthias, Acta Crystallographica 12, 651, 1959; COD 2310175). The relaxed volume is 3.5% larger."], "notes_on_the_results": {"notes": ["Relaxed ScIr₂: space group Fd-3m, 6 atoms in the primitive cell, 17.10 Å³ per atom, 13.90 g/cm³", "Neighbours: Sc has 12 Ir at 3.08 Å and 4 Sc at 3.22 Å. Ir has 6 Ir at 2.63 Å and 6 Sc at 3.08 Å [icosahedron].", "Formation energy: −0.742 eV per atom, from hcp Sc (space group P6_3/mmc, ferromagnetic in revPBE, unlike the real metal) and fcc Ir (space group Fm-3m).", "Magnetism: no moments. No lower state came from starting with parallel spins.", "Band gap (revPBE): none, so it is a metal. The density of states at the Fermi level, averaged over about 0.1 eV, is 0.66 per eV per atom."]}, "run_times": {"this_calculation": ["revPBE single point, 5 runs (6 atoms): from 4 s (7×7×7 k-mesh, light settings) to 5 s (1,024 k-points) on 4 vCPUs (Intel Xeon), summing to 23 s.", "revPBE relaxation (6 atoms, 7×7×7 k-mesh, 5 steps): 6 s on 4 vCPUs (Intel Xeon).", "revPBE single point with band energies (6 atoms, 432 k-points, bands at 83 k-points): 6 s on 4 vCPUs (Intel Xeon).", "Together these used 2.3 vCPU-minutes."]}}